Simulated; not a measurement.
{"formula": "Cs3CuBr5", "space_group": "Ibam", "property": "refractive index and optical absorption", "method": {"name": "r²SCAN+rVV10 by independent particles, moved to HSE06's gap, without excitons, local fields, phonons or spin–orbit coupling", "program": "dft", "known_error": "We have no test on magnets, and in our tests on 54 other crystals with direct gaps over 1.2 eV, it missed the refractive index measured below the gap by 3% on average."}, "notes": ["The onsets share the error of HSE06's gap. In our tests on 44 magnetic insulators of 3d metals, HSE06 missed the measured gap, mostly an edge of absorption, by 0.7 eV on average, and was usually too wide.", "The remaining notes are on the crystal's structure and ground state.", "Without a U, the gap in r²SCAN+rVV10 of a compound with moments on an open d shell can be several times too narrow.", "r²SCAN+rVV10 can choose the wrong magnetic order, or give one to a crystal that really has none."], "caution": "Some of these results are doubtful; see the notes after them.", "values": {"refractive_index_at_long_wavelengths": 1.79, "electronic_permittivity": 3.21, "refractive_index_at_589_nm": 1.65, "refractive_index_at_589_nm_by_polarisation": {"along a": 1.53, "along b": 1.77, "along c": 1.69}, "birefringence_at_long_wavelengths": 0.04, "birefringence_at_589_nm": 0.233, "abbe_number": null, "onset_of_direct_absorption_at_1_per_μm_eV": 1.72, "onset_above_band_gap_eV": 0.08, "onset_of_direct_absorption_at_10_per_μm_eV": 2.8, "direct_absorption_at_589_nm_per_μm": 6.0, "efficiency_of_an_ideal_solar_cell_0.5_μm_thick_by_direct_absorption_percent": 24.4}, "structure": {"cell": {"a": 9.321, "b": 9.536, "c": 15.259}, "sites": [["Cs", "4a", 0, 0, 0.25], ["Cs", "8j", 0.163, 0.343, 0], ["Cu", "4b", 0.5, 0, 0.25], ["Br", "4c", 0, 0, 0], ["Br", "16k", 0.1281, 0.3477, 0.3453]], "relaxed_in": "r²SCAN+rVV10", "starting_structure": "a calculated one from the Alexandria database"}, "ground_state": {"method": "r²SCAN+rVV10", "program": "dft", "energy_above_hull_meV_per_atom": 22, "magnetic_order": "ferromagnetic", "kind_of_order_is_decided_in_this_method": false}, "notes_on_the_results": {"notes": ["Every transition is moved up by 1.24 eV, which makes the least direct gap 1.70 eV, as in HSE06. The band gap in HSE06 is 1.64 eV, and without phonons nothing is absorbed between the two.", "The transition across r²SCAN+rVV10's least direct gap, at Γ, is forbidden or nearly so: its Kane energy 2|p|²/m is under 0.01 eV. No transition at that point up to 3.0 eV higher has a mean Kane energy of 1 eV.", "The polarisations' onsets lie close together: their spread, from where one reaches 1 per μm to where all do, is 0.04 eV.", "Up to 9 eV, the mean ε₂, smoothed by 0.1 eV, has 6 peaks, of which the lowest in energy and the most prominent are 1.2 at 1.9 eV, 0.87 at 2.8 eV, 1.3 at 4.5 eV and 1.1 at 5.4 eV.", "Light of 589 nm lies above the direct gap, so the index there is the real part of a complex one, which we haven't tested and which can change fast with the wavelength. The mean index doesn't rise from 656 nm to 486, where it is 1.88 and 1.77, so it has no Abbe number.", "Sunlight (AM1.5G) offers 24.3 mA/cm² above the band gap of 1.64 eV, of which a film 500 nm thick on a mirror, with no reflection at its front, absorbs 19.8 by direct transitions. With only the radiative loss of a perfect absorber with that gap, a film's efficiency would be 24.4%. That is as uncertain as the absorption near the edge.", "The shift exceeds the gap that it corrects, so the strength of the absorption near the edge is uncertain. Where that absorption is strong, the index is uncertain too, even at long wavelengths. In a magnet one shift for all transitions is crude, and those within an ion's own shell, which colour many such crystals, are missing.", "The remaining notes are on the crystal's structure and ground state.", "The crystal's relaxation began in space group I4/mcm with 18 atoms in the primitive cell, and didn't keep that symmetry.", "The magnetic order is undecided, since the lowest states are too close to rank with confidence.", "The gap depends on the order: in r²SCAN+rVV10 and on the same k-points, another state, with opposed spins and no net moment, has a gap that is 0.06 eV wider."]}, "run_times": {"this_property": ["HSE06 single point with band energies (18 atoms, 16 k-points, bands at 5 k-points, spin-polarised): 64 s on 32 vCPUs (Intel Xeon).", "r²SCAN+rVV10 single point with independent-particle optics (18 atoms, 72 k-points, 36-point k-mesh for the optics, 196 bands, k·p interpolation between the k-points, spin-polarised): 1.7 min on 16 vCPUs (Intel Xeon).", "r²SCAN+rVV10 single point with independent-particle optics (18 atoms, 72 k-points, 1 k-point for the optics, 25 empty bands, spin-polarised): 1.8 min on 16 vCPUs (Intel Xeon).", "Together these used 89 vCPU-minutes."]}}